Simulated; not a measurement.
{"formula": "TiNi4Rh", "space_group": "F-43m", "property": "magnetic ground state among collinear orders", "method": {"name": "r²SCAN", "program": "dft", "known_error": "On metals of V to Ni other than oxides and halides in our tests, it told rightly whether a magnet has a net moment or is an antiferromagnet in 82 of 96, made strong magnets' net moments 14% too large on average, and gave moments to 13 of 22 that have no magnetic order. Its competing phases and elements may have used any of our builds. Put on one zero, their energies agreed within 0.13 meV per atom in nine of ten, but about one magnetic run in fifty ended in another state."}, "notes": ["The moments are spins alone, and a site's is that within a sphere whose radius is about 0.4 of its atom's shortest bond.", "Moments that are too large can reverse the polarisation's sign, as they do in iron.", "In our tests r²SCAN made most magnetic metals' net moments too large, a few by over half. A weak moment can be several times too large, and even a large one may not be real."], "caution": "Some of these results are doubtful; see the notes after them.", "structure": {"cell": {"a": 6.575}, "sites": [["Ti", "4a", 0, 0, 0], ["Ni", "16e", 0.6242, 0.6242, 0.6242], ["Rh", "4c", 0.25, 0.25, 0.25]], "relaxed_in": "r²SCAN", "starting_structure": "a calculated one from the Alexandria database"}, "values": {"magnetic_order": "ferrimagnetic", "kind_of_order_is_decided_in_this_method": true, "net_moment_μB_per_formula_unit": 1.91, "magnetisation_T": 0.31, "site_moments_μB": {"Ti": -0.32, "Ni": 0.51, "Rh": 0.52}, "spin_polarisation_at_fermi_level_percent": -52, "list_of_orders": [{"order": "the ground state's order (spins opposed in none of the Ni–Ni pairs at 2.34 Å and all of the Ni–Ti pairs at 2.73 Å)", "energy_meV_per_magnetic_atom": 0}, {"order": "spins opposed in half of the Ni–Ni pairs at 2.34 Å (no moment on Ti, 0.3 μB on Ni and 0.2 μB on Rh)", "energy_meV_per_magnetic_atom": 15.5}, {"order": "spins opposed in 2/3 of the Ni–Ni pairs at 2.34 Å (no moment on Ti, 0.3 μB on Ni and no moment on Rh)", "energy_meV_per_magnetic_atom": 15.7}]}, "ground_state": {"method": "r²SCAN", "program": "dft", "energy_above_hull_meV_per_atom": 83}, "notes_on_the_results": {"notes": ["By their coarse meshes of k-points, the list's energies can be several meV off.", "The polarisation is averaged over about 0.1 eV, and is negative since it favours the minority spin.", "Spins are parallel out to 2.34 Å, and opposed in all of the Ni–Ti pairs at 2.73 Å and in all of the Rh–Ti pairs at 2.85 Å.", "This is the lowest state found from 15 collinear starts. The list's distances and energies, per Ti or Ni or Rh atom, are from rougher runs with fewer k-points, on the structure relaxed from parallel spins. Some spins of a parallel start turned over by themselves, so there is no relaxed parallel state to compare with. The list leaves out the state without moments, which lies at +17.8.", "The ground state leaves out spin–orbit coupling, which is strong on Rh, and can change or remove the moments, and with them the order and any gap."]}}